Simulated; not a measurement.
{"formula": "MnNi6As", "space_group": "P4/mmm", "property": "relaxed structure and formation energy", "method": {"name": "r²SCAN", "program": "dft", "known_error": "On magnetic metals in our tests, it missed measured formation enthalpies by 0.08 eV per atom and volumes by 2% on average. Its competing phases and elements may have used one too. Put on one zero, their energies agreed within 0.13 meV per atom in nine of ten, but about one magnetic run in fifty ended in another state."}, "notes": ["A learned potential took the relaxation's first steps, and DFT finished it. No distortion of lower symmetry was looked for, except any that an order of spins or orbitals brings, so the crystal may be unstable against one.", "The hull is built from a list of measured and predicted phases of these elements, in the same method. Most of those were relaxed by a learned potential and then loosely by DFT, which in a few left the potential's cell as it was.", "In our tests the cohesive energies of 22 transition metals missed by 0.4 eV per atom on average, and a compound carries its elements' errors in proportion.", "The states at the Fermi level are averaged over about 0.1 eV.", "A label such as Ni1 counts that element's sites, in the structure's order.", "Our list of phases has no other structure of this formula, so none was compared.", "r²SCAN can give a metal moments that are too large, or that the real one lacks, and can choose the wrong order."], "values": {"formation_energy_eV_per_atom": -0.165, "energy_above_hull_meV_per_atom": 32, "cohesive_energy_eV_per_atom": 4.42, "band_gap_eV": 0.0, "states_at_fermi_level_per_eV_per_atom": 0.55, "unenhanced_sommerfeld_coefficient_mJ_per_K2_per_mol_of_atoms": 1.3, "density_g_per_cm3": 8.92, "volume_Å3_per_atom": 11.22, "magnetic_order": "ferromagnetic", "kind_of_order_is_decided_in_this_method": true, "net_moment_μB_per_formula_unit": 6.97, "dimensions_of_bonding": 3, "is_polar": false, "nearest_neighbours_Å": {"Mn–Ni": 2.51, "Ni–As": 2.51, "Ni–Ni": 2.51}, "neighbours": {"Mn": "12 Ni at 2.51 Å [cuboctahedron]", "Ni1": "2 Mn at 2.51 Å, 2 As at 2.51 Å and 8 Ni at 2.51 Å", "Ni2": "8 Ni (6 at 2.51 and 2 at 2.52 Å), 2 Mn at 2.51 Å and 2 As at 2.52 Å", "As": "12 Ni (4 at 2.51 and 8 at 2.52 Å) [AsNi₁₂ cuboctahedron]"}, "shortest_distances_of_other_pairs_Å": {"Mn–Mn": 3.55}, "lowest_mixture_of_other_formulas": [{"formula": "MnNi3", "space_group": "Pm-3m", "share_of_atoms": 0.5, "formation_energy_eV_per_atom": -0.203, "structure_is_from": "the Materials Project"}, {"formula": "Ni12As5", "space_group": "I4/m", "share_of_atoms": 0.425, "formation_energy_eV_per_atom": -0.224, "structure_is_by_analogy": true}, {"formula": "Ni", "share_of_atoms": 0.075}], "energy_above_that_mixture_meV_per_atom": 32}, "structure": {"cell": {"a": 5.025, "c": 3.555}, "sites": [["Mn", "1a", 0, 0, 0], ["Ni", "2f", 0, 0.5, 0], ["Ni", "4k", 0.2493, 0.2493, 0.5], ["As", "1c", 0.5, 0.5, 0]], "relaxed_in": "r²SCAN", "before_relaxation": {"source": "a calculated one from the Alexandria database", "space_group": "P4/mmm", "cell": {"a": 5.063, "c": 3.573}, "sites": [["Mn", "1a", 0, 0, 0], ["Ni", "2f", 0, 0.5, 0], ["Ni", "4k", 0.2485, 0.2485, 0.5], ["As", "1c", 0.5, 0.5, 0]]}}, "notes_on_the_results": {"notes": ["The formation energy is relative to antiferromagnetic δ-Mn (lower in r²SCAN than its usual form), ferromagnetic fcc Ni and black As (not its usual form).", "The relaxed crystal is itself among the listed phases, one from Alexandria."]}, "run_times": {"relaxation_and_ground_state": ["The learned potential PET-OMat, first guess at the structure, which DFT may not use (8 atoms): 9 s on 4 vCPUs (AMD EPYC).", "r²SCAN single point, 12 runs (spin-polarised): from 9 s (8 atoms, 175 k-points) to 14 min (32 atoms, 128 k-points, light settings) on 4 vCPUs, summing to 25 min.", "r²SCAN relaxation, 2 runs (spin-polarised): 21 s (8 atoms, 432 k-points, 6 steps) and 86 s (16 atoms, 216 k-points, 5 steps) on 4 vCPUs.", "r²SCAN single point (8 atoms, 504 k-points, spin-polarised, light settings): 2.9 min on 4 vCPUs (AMD EPYC 9R45).", "r²SCAN single point with band energies (8 atoms, 980 k-points, bands at 249 k-points, spin-polarised): 55 s on 4 vCPUs (Intel Xeon Platinum 8488C).", "Together these used 2.1 vCPU-hours."]}}